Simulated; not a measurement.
{"formula": "Cs2TeBr4Cl2", "space_group": "I4/mmm", "property": "effective masses", "method": {"name": "r²SCAN+rVV10 without spin–orbit coupling or phonons, as the bare bands' conductivity masses, averaged over each edge's carriers at 300 K", "program": "The DFT code and BoltzTraP2 26.3.1", "known_error": "In our tests against HSE06 with spin–orbit coupling, r²SCAN's mean masses were 8% off for the electrons of 12 semiconductors and 13% off for the holes of nine, which were mostly too light."}, "notes": ["A carrier's mass is the harmonic mean over directions.", "The distance to the next band is the least at one k-point, among the states within 0.1 eV of the edge.", "Spin–orbit coupling on its heavy atoms can change the masses markedly.", "Coordinates of k are in the reciprocal axes of the conventional cell.", "The remaining notes are on the crystal's structure and ground state.", "The gap of a halide in r²SCAN+rVV10 is typically 25 to 35% too narrow, by our tests."], "structure": {"cell": {"a": 7.583, "c": 10.707}, "sites": [["Cs", "4d", 0, 0.5, 0.25], ["Te", "2a", 0, 0, 0], ["Br", "8h", 0.2531, 0.2531, 0], ["Cl", "4e", 0, 0, 0.2387]], "relaxed_in": "r²SCAN+rVV10", "starting_structure": "a calculated one from the Open Quantum Materials Database"}, "values": {"electron_mass_mₑ": 0.49, "electron_masses_by_direction_mₑ": {"in the ab plane": 0.42, "along c": 0.77}, "electron_density_of_states_mass_mₑ": 1.3, "effective_density_of_conduction_states_at_300_K_per_cm3": 3.6e+19, "conduction_bottom_at": "zone-boundary point k = (0.5, 0, 0.5)", "distance_to_the_next_conduction_band_eV": 0.97, "hole_mass_mₑ": 1.5, "hole_masses_by_direction_mₑ": {"in the ab plane": 0.98, "along c": 29}, "hole_density_of_states_mass_mₑ": 3.5, "effective_density_of_valence_states_at_300_K_per_cm3": 1.7e+20, "valence_top_at": "zone-boundary point k = (0.5, 0.5, 0.5)", "distance_to_the_next_valence_band_eV": 0.83}, "ground_state": {"method": "r²SCAN+rVV10", "program": "dft", "energy_above_hull_meV_per_atom": 4, "magnetic_order": "none"}, "notes_on_the_results": {"notes": ["The remaining notes are on the crystal's structure and ground state.", "The crystal's relaxation began in space group I4/m with 9 atoms in the primitive cell, and ended within 0.03 Å of the higher symmetry of space group I4/mmm."]}, "run_times": {"this_property": ["r²SCAN+rVV10 single point with band energies (9 atoms, 3×3×3 k-mesh, bands at 32 k-points): 8 s on 4 vCPUs (Intel Xeon).", "r²SCAN+rVV10 single point with band energies, 5 runs (9 atoms, 3×3×3 k-mesh): from 8 s (bands at 196 k-points) to 14 s (bands at 320 k-points) on 16 vCPUs (Intel Xeon), summing to 53 s.", "BoltzTraP2, band interpolation and Boltzmann transport (9 atoms, 3 bands, 675 irreducible k-points): 19 s on 4 vCPUs (AMD EPYC).", "Together these used 16 vCPU-minutes."]}}